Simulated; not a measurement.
{"formula": "ScOsGe", "space_group": "P-62m", "property": "electron–phonon coupling and superconductivity", "method": {"name": "Harmonic phonons and their coupling to the electrons by linear response in r²SCAN, without spin–orbit coupling, and then the isotropic Eliashberg equations, with an assumed μ* of 0.13, the conventional value (arXiv:cond-mat/9604124), which we take at the phonons' root mean square energy", "program": "dft", "known_error": "In our tests on 39 superconductors it gave 0.3 to 5.5 times the measured transition temperature, and typically 1.3 times, on 20 its λ was typically 1.5 times the value inferred from experiment, and a few metals that hardly superconduct, or don't, got transitions of up to 12 K."}, "notes": ["The mesh of phonons stands for a supercell 14 Å wide. The electrons' smearing of 0.4 eV, with which the phonons were calculated, can hide a weak charge-density wave. For the sums over the Fermi surface, the phonons and their coupling were interpolated onto a much denser mesh.", "The anisotropic transition temperature is from equations that let the gap vary over the Fermi surface, and follow the density of states away from the Fermi level.", "Spin–orbit coupling is left out, which may matter with Os.", "A transition temperature of zero means that none was found down to 0.1 K."], "caution": "Some of these results are doubtful; see the notes after them.", "values": {"electron_phonon_coupling_lambda": 0.35, "lambda_by_the_element_that_moves": {"Sc": 0.08, "Os": 0.15, "Ge": 0.11}, "three_lowest_branches_share_of_lambda_percent": 25, "most_strongly_coupled_share_of_the_zone_that_gives_half_of_lambda_percent": 28, "superconducting_temperature_K": 0.0, "superconducting_temperature_at_other_mu_star_K": {"0.10": 0.3, "0.16": 0}, "superconducting_temperature_anisotropic_K": 0.37, "sommerfeld_coefficient_with_phonon_enhancement_mJ_per_K2_per_mol_of_formula_units": 2.1, "states_of_both_spins_at_fermi_level_per_eV_per_atom": 0.22, "plasma_energy_eV": 2.5, "root_mean_square_fermi_speed_1e6_m_per_s": 0.43, "coupling_weighted_logarithmic_mean_phonon_energy_meV": 17, "coupling_weighted_root_mean_square_phonon_energy_meV": 20, "lambda_times_mean_square_phonon_energy_meV2": 150, "phonon_energy_below_which_half_of_lambda_lies_meV": 16, "highest_phonon_energy_meV": 42}, "structure": {"cell": {"a": 6.966, "c": 3.44}, "sites": [["Sc", "3f", 0.4011, 0, 0], ["Os", "3g", 0.7449, 0, 0.5], ["Ge", "1a", 0, 0, 0], ["Ge", "2d", "1/3", "2/3", 0.5]], "relaxed_in": "r²SCAN", "starting_structure": "a calculated one from the Materials Project"}, "ground_state": {"method": "r²SCAN", "program": "dft", "energy_above_hull_meV_per_atom": 0, "magnetic_order": "none"}, "notes_on_the_results": {"notes": ["The density of states is averaged over much less than 0.1 eV, and a mean over that range differs from it.", "With an eighth of the points on the mesh for the Fermi surface, λ comes out 3% lower. The density of states on the mesh for the Fermi surface is 3% above the converged one, so λ is probably about as much too high. The figure that is given for the states at the Fermi level is the converged one, and not the mesh's. The phonons' own mesh wasn't refined.", "A run warned that the anisotropic equations gave gaps of both signs. An assumed μ* can then stand for too little repulsion, so their transition temperature may be too high."]}, "run_times": {"this_property": ["r²SCAN single point, 2 runs (9 atoms): 8 s (112 k-points) and 18 s (686 k-points) on 4 vCPUs (AMD EPYC).", "r²SCAN relaxation (9 atoms, 297 k-points, 5 steps): 23 s on 4 vCPUs (AMD EPYC).", "r²SCAN DFPT electron–phonon coupling with its ground state, Boltzmann resistivity and Eliashberg equations (9 atoms, 128 k-points, 16-point q-mesh, 3,456-point fine k- and q-mesh): 7.0 min on 60 vCPUs (Intel Xeon).", "Together these used 7.1 vCPU-hours."]}}